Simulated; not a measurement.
{"material": "amorphous SiO₂/largely crystalline HfO₂ with an oxide layer of 75% Na and 25% Sn", "family": "dipole layers between amorphous silica and largely crystalline hafnia", "design": {"dopant": "Sn", "codopant": "Na", "share": 75}, "added_cations_1e14_per_cm2": {"Na": 5.44, "Sn": 1.81}, "method": "Learned potentials made this structure. NEP89 quenched the two films, and PET-MAD relaxed them, and then, with every mass set to 25 u, melted the middle of the stack at 5000 K, held it at 3200 K for 4.5 ps, cooled it to 1400 K in 9 ps and then to 100 K, and relaxed it. r²SCAN at 500 eV (PAW, Γ point, dipole correction) then relaxed it for up to 12 steps, towards 0.12 eV/Å. Atoms tagged 0 stayed where the potentials put them, and those tagged 2 moved as one body. The undoped stacks' and crystalline oxides' values were calculated beforehand in the DFT code, with the same PAW files. A threshold shift is the vacuum step of a blank, which is the same stack with a layer of HfO₂, less this stack's.", "check_against_measurements": "This method missed its check: for six elements, differences between mean shifts were 0.32 V off, where 0.25 was allowed and predicting no change gives 0.44. That supports a large change's direction, and not its size. The other quantities are unchecked. No measured shift was compared for Na. No measured shift was compared for Sn.", "limits": "There is no silicon channel, gate metal or fixed charge, and the layer was put at the interface by hand. The potentials have no explicit long-range electrostatics. PET-MAD's energies favour large dipoles more than r²SCAN's do, so it probably exaggerates differences between layers. The slab's free faces can set its gap. The melt's height is fixed by an assumed volume for each oxide, which the added thickness mostly repeats.", "note": "This is one small glass. Its step scatters from glass to glass by 0.6 to 1.2 V, depending on the layer, so only the mean of many is a prediction. A state's shares are as the DFT code divides it among the atoms, and another division would give other shares.", "zero_of_the_shifts": "The blank only adds HfO₂ to HfO₂, which should shift nothing, yet its vacuum step lies 0.26 ± 0.05 V from that of the stack with no layer, for an unknown cause. So the zero of these shifts is unsure by about that much, and those from the blank were mostly more negative than the measured ones.", "threshold_shift_of_all_cells_V": {"mean": -1.238, "standard_error": 0.077, "cells": 121, "mean_from_the_stack_with_no_layer": -0.966}, "r2SCAN": {"vacuum_step_hafnia_less_silica_eV": 0.772, "slab_gap_eV": 3.131, "highest_filled_state_shares": {"Si": 0.0, "O": 0.95, "Hf": 0.01, "Na": 0.02, "Sn": 0.02}, "lowest_empty_state_shares": {"Si": 0.21, "O": 0.63, "Hf": 0.02, "Na": 0.08, "Sn": 0.06}, "threshold_shift_V": -2.3, "largest_force_left_eV_per_angstrom": 0.101, "dopants": {"Na": {"effective_coordination_number": 3.27, "oxygen_bond_angstrom": 2.248, "share_of_its_oxygens_on_Si": 0.47, "share_of_its_oxygens_on_Hf": 0.53}, "Sn": {"effective_coordination_number": 4.66, "oxygen_bond_angstrom": 2.005, "share_of_its_oxygens_on_Si": 0.4, "share_of_its_oxygens_on_Hf": 0.5}}, "Si_O_Si_bridges": 44, "oxygens_on_one_Si": 7, "O_O_bonds": 0}, "structure_from_the_learned_potentials": {"cell_angstrom": [10.5, 10.5, 28.0], "elements": "Si O O O O O O O O O Si O Si O O Si Si Si O O O O Si O O O O O Si O O Si O O O Si Si O O O O O O O O Si O Si O O Si Si Si O Si Si Si Si O O Si O O Si O O O Si O O Si O O O Hf Hf Hf O O Hf Hf O O O O Hf O O O Hf O O Hf O O O Hf O O Hf Hf Hf O Hf O O O O Hf O Hf O O O Hf Hf O O O O Hf O Hf O Hf O O O O Hf O O O O O O O Hf O O O O Hf Hf Na O O O O O Na Na O Na O Sn Na Sn Na", "tags": "101111111000101100001001001001001111110001001000101111111000110011000111211211111111222211121212121221211221222221112122212122121222112111211222111111111111111", "positions_angstrom": [[6.896, 4.178, 11.14], [1.604, 3.578, 8.568], [9.044, 1.498, 9.728], [0.37, 3.156, 10.817], [7.164, 5.603, 11.969], [8.124, 9.588, 9.652], [7.054, 0.349, 11.683], [5.984, 4.575, 9.889], [5.596, 9.111, 10.389], [5.848, 6.997, 8.931], [1.526, 3.075, 7.035], [8.261, 9.441, 5.304], [9.396, 2.527, 10.945], [1.726, 1.472, 6.969], [5.7, 9.673, 15.423], [0.686, 7.176, 11.637], [8.939, 3.014, 5.95], [4.393, 4.19, 6.977], [9.164, 0.213, 7.427], [5.529, 4.785, 5.918], [4.756, 0.968, 10.673], [5.599, 0.946, 6.132], [9.341, 0.075, 5.809], [2.202, 0.466, 12.617], [7.541, 5.536, 7.488], [2.897, 3.779, 6.371], [6.188, 2.924, 11.848], [0.413, 10.182, 5.547], [8.28, 0.438, 8.747], [1.685, 5.955, 11.831], [4.138, 5.215, 8.21], [7.196, 8.347, 5.936], [2.931, 3.936, 10.856], [7.622, 8.195, 11.834], [0.639, 10.228, 10.366], [1.958, 0.404, 11.103], [1.398, 9.148, 9.412], [8.47, 0.325, 14.304], [1.435, 9.415, 7.787], [3.192, 10.084, 5.899], [8.231, 4.339, 5.246], [9.333, 1.988, 12.469], [5.116, 2.912, 7.673], [6.744, 0.899, 8.462], [8.307, 6.716, 9.724], [7.1, 5.345, 5.928], [7.702, 2.66, 6.973], [7.386, 6.855, 8.432], [2.942, 9.645, 10.143], [7.171, 6.848, 5.248], [1.801, 3.121, 10.088], [4.954, 5.758, 9.48], [5.774, 1.368, 11.922], [8.379, 3.76, 10.71], [4.523, 10.137, 9.75], [8.193, 6.721, 11.331], [7.111, 9.44, 10.9], [1.708, 10.411, 6.531], [7.702, 8.119, 7.465], [9.097, 1.572, 5.158], [8.998, 1.882, 14.087], [3.756, 5.034, 13.193], [4.488, 10.1, 8.128], [6.295, 1.896, 7.27], [0.984, 7.729, 10.051], [5.276, 1.06, 13.418], [5.653, 8.899, 5.954], [4.717, 10.113, 6.519], [10.487, 3.394, 6.461], [2.311, 1.596, 10.083], [3.15, 5.267, 11.772], [4.087, 6.223, 10.758], [4.719, 6.014, 22.842], [4.014, 4.278, 17.124], [5.196, 5.976, 17.695], [6.158, 9.517, 21.315], [10.429, 2.503, 17.333], [6.448, 5.966, 19.25], [0.388, 6.139, 15.289], [7.89, 0.782, 18.657], [2.606, 7.745, 18.723], [1.342, 0.857, 17.125], [6.432, 2.515, 19.197], [9.276, 4.298, 17.095], [2.277, 6.016, 22.791], [0.907, 2.516, 21.31], [9.97, 9.516, 22.842], [5.043, 0.767, 21.024], [1.176, 5.99, 19.102], [5.165, 2.601, 17.642], [6.52, 7.593, 17.246], [10.292, 7.766, 21.027], [5.162, 9.338, 17.369], [5.044, 7.765, 21.028], [3.677, 9.492, 18.855], [10.293, 4.267, 21.026], [10.464, 9.529, 17.406], [2.277, 2.516, 22.783], [4.055, 7.633, 17.203], [8.824, 4.264, 22.419], [6.161, 2.516, 21.32], [7.913, 4.284, 18.708], [9.97, 6.015, 22.841], [7.925, 7.759, 18.683], [4.187, 0.828, 17.202], [5.043, 4.264, 21.027], [2.319, 0.763, 20.828], [8.982, 2.527, 18.87], [0.908, 6.016, 21.316], [2.277, 9.519, 22.788], [3.571, 4.263, 22.416], [7.528, 2.518, 22.798], [7.571, 4.261, 20.835], [3.694, 2.542, 19.026], [2.524, 4.241, 18.703], [10.491, 6.008, 17.349], [7.571, 0.771, 20.835], [1.151, 2.528, 19.127], [7.57, 7.765, 20.834], [4.718, 9.515, 22.839], [3.571, 0.764, 22.413], [8.943, 9.527, 18.94], [6.158, 6.014, 21.317], [1.291, 4.186, 17.113], [3.572, 7.764, 22.417], [7.528, 9.519, 22.788], [9.332, 7.765, 17.167], [2.321, 4.267, 20.829], [1.177, 9.519, 19.12], [8.822, 7.765, 22.418], [9.972, 2.514, 22.839], [10.292, 0.765, 21.024], [1.384, 7.749, 17.147], [9.306, 0.723, 17.162], [4.719, 2.513, 22.842], [3.71, 5.964, 19.062], [6.417, 9.64, 18.976], [2.616, 0.766, 18.672], [7.528, 6.017, 22.79], [0.309, 9.39, 15.365], [8.975, 6.007, 18.913], [2.32, 7.765, 20.833], [0.908, 9.516, 21.314], [8.824, 0.765, 22.418], [9.237, 8.899, 13.765], [6.517, 4.338, 17.2], [9.69, 6.521, 11.812], [3.227, 7.932, 14.476], [10.194, 2.364, 15.054], [0.759, 8.243, 12.818], [1.275, 0.788, 14.691], [3.825, 9.94, 13.921], [6.708, 1.303, 16.938], [8.048, 4.568, 15.316], [7.565, 2.626, 14.439], [1.37, 7.806, 14.847], [2.319, 4.665, 15.021], [6.647, 0.822, 14.963], [4.893, 6.86, 13.65]]}, "structure_after_r2SCAN": {"cell_angstrom": [10.5, 10.5, 28.0], "elements": "Si O O O O O O O O O Si O Si O O Si Si Si O O O O Si O O O O O Si O O Si O O O Si Si O O O O O O O O Si O Si O O Si Si Si O Si Si Si Si O O Si O O Si O O O Si O O Si O O O Hf Hf Hf O O Hf Hf O O O O Hf O O O Hf O O Hf O O O Hf O O Hf Hf Hf O Hf O O O O Hf O Hf O O O Hf Hf O O O O Hf O Hf O Hf O O O O Hf O O O O O O O Hf O O O O Hf Hf Na O O O O O Na Na O Na O Sn Na Sn Na", "tags": "101111111000101100001001001001001111110001001000101111111000110011000111211211111111222211121212121221211221222221112122212122121222112111211222111111111111111", "positions_angstrom": [[6.92, 4.18, 11.095], [1.604, 3.578, 8.568], [9.088, 1.538, 9.622], [0.391, 3.216, 10.778], [7.182, 5.598, 11.939], [8.123, 9.606, 9.664], [6.993, 0.367, 11.66], [6.051, 4.599, 9.82], [5.587, 9.098, 10.392], [5.848, 6.997, 8.931], [1.526, 3.075, 7.035], [8.261, 9.441, 5.304], [9.441, 2.53, 10.864], [1.726, 1.472, 6.969], [5.766, 9.566, 15.085], [0.723, 7.094, 11.532], [8.939, 3.014, 5.95], [4.393, 4.19, 6.977], [9.164, 0.213, 7.427], [5.529, 4.785, 5.918], [4.715, 0.973, 10.601], [5.599, 0.946, 6.132], [9.341, 0.075, 5.809], [2.242, 0.478, 12.534], [7.541, 5.536, 7.488], [2.897, 3.779, 6.371], [6.15, 2.94, 11.733], [0.413, 10.182, 5.547], [8.28, 0.438, 8.747], [1.7, 5.855, 11.753], [4.138, 5.215, 8.21], [7.196, 8.347, 5.936], [3.0, 3.864, 10.826], [7.635, 8.19, 11.811], [0.617, 10.136, 10.329], [1.924, 0.354, 11.042], [1.398, 9.073, 9.386], [8.528, 0.226, 14.125], [1.435, 9.415, 7.787], [3.192, 10.084, 5.899], [8.231, 4.339, 5.246], [9.421, 1.842, 12.302], [5.116, 2.912, 7.673], [6.744, 0.899, 8.462], [8.321, 6.722, 9.704], [7.1, 5.345, 5.928], [7.702, 2.66, 6.973], [7.386, 6.855, 8.432], [2.93, 9.597, 10.112], [7.171, 6.848, 5.248], [1.824, 3.097, 10.077], [4.973, 5.749, 9.468], [5.712, 1.401, 11.852], [8.401, 3.752, 10.69], [4.506, 10.107, 9.745], [8.215, 6.719, 11.314], [7.098, 9.448, 10.906], [1.708, 10.411, 6.531], [7.702, 8.119, 7.465], [9.097, 1.572, 5.158], [9.062, 1.774, 13.909], [3.854, 4.982, 13.124], [4.488, 10.1, 8.128], [6.295, 1.896, 7.27], [1.004, 7.617, 9.929], [5.198, 1.15, 13.34], [5.653, 8.899, 5.954], [4.717, 10.113, 6.519], [10.487, 3.394, 6.461], [2.232, 1.545, 10.004], [3.191, 5.217, 11.734], [4.098, 6.199, 10.729], [4.772, 5.997, 22.499], [4.032, 4.258, 16.788], [5.232, 5.946, 17.363], [6.211, 9.5, 20.973], [10.464, 2.495, 17.057], [6.501, 5.944, 18.897], [0.412, 6.132, 14.964], [7.943, 0.762, 18.356], [2.665, 7.718, 18.399], [1.386, 0.844, 16.832], [6.473, 2.511, 18.848], [9.298, 4.278, 16.764], [2.331, 5.999, 22.448], [0.961, 2.5, 20.967], [10.023, 9.499, 22.499], [5.096, 0.75, 20.681], [1.229, 5.98, 18.763], [5.196, 2.58, 17.3], [6.565, 7.557, 16.896], [10.345, 7.75, 20.685], [5.217, 9.294, 17.048], [5.098, 7.748, 20.686], [3.744, 9.469, 18.516], [10.347, 4.25, 20.683], [10.509, 9.525, 17.114], [2.331, 2.5, 22.441], [4.098, 7.605, 16.863], [8.877, 4.248, 22.076], [6.214, 2.499, 20.978], [7.939, 4.267, 18.372], [10.023, 5.999, 22.499], [7.969, 7.743, 18.348], [4.223, 0.798, 16.833], [5.097, 4.248, 20.685], [2.372, 0.747, 20.486], [9.022, 2.521, 18.563], [0.962, 6.0, 20.973], [2.331, 9.503, 22.446], [3.625, 4.247, 22.073], [7.582, 2.502, 22.455], [7.625, 4.245, 20.492], [3.749, 2.519, 18.683], [2.57, 4.226, 18.376], [10.516, 5.979, 17.036], [7.624, 0.754, 20.492], [1.212, 2.517, 18.8], [7.624, 7.749, 20.491], [4.772, 9.498, 22.497], [3.625, 0.747, 22.071], [8.999, 9.502, 18.632], [6.211, 5.998, 20.975], [1.313, 4.179, 16.805], [3.626, 7.748, 22.074], [7.581, 9.502, 22.446], [9.373, 7.763, 16.828], [2.375, 4.251, 20.487], [1.248, 9.49, 18.784], [8.876, 7.748, 22.075], [10.025, 2.498, 22.496], [10.345, 0.748, 20.681], [1.438, 7.712, 16.82], [9.35, 0.709, 16.868], [4.772, 2.496, 22.5], [3.768, 5.941, 18.731], [6.477, 9.6, 18.636], [2.68, 0.742, 18.345], [7.582, 6.0, 22.448], [0.419, 9.4, 15.091], [9.021, 5.992, 18.572], [2.374, 7.749, 20.491], [0.962, 9.499, 20.971], [8.877, 0.749, 22.076], [9.282, 8.759, 13.705], [6.544, 4.312, 16.843], [9.713, 6.476, 11.76], [3.276, 7.906, 14.144], [10.253, 2.328, 14.825], [0.822, 8.244, 12.607], [1.389, 0.825, 14.544], [3.852, 9.934, 13.785], [6.741, 1.238, 16.654], [8.029, 4.512, 15.008], [7.624, 2.53, 14.176], [1.454, 7.787, 14.626], [2.344, 4.598, 14.814], [6.692, 0.743, 14.722], [5.006, 6.83, 13.615]]}, "run_times": ["melt and quench of 2 cells with the learned potential PET-MAD, 64 runs (159 atoms): 3,221 to 5,228 s each on 4 vCPUs (AMD EPYC, Intel Xeon).", "r²SCAN relaxation, 124 runs (159 atoms): 97 to 925 s each on 16 vCPUs (AMD EPYC, Intel Xeon).", "HSE06 single point, 4 runs (159 atoms): 355 to 766 s each on 16 vCPUs (AMD EPYC, Intel Xeon)."]}